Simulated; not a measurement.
{"material": "amorphous B₀.₆Y₀.₄O₁.₅ on 4H-SiC", "family": "amorphous insulators on GaN and silicon carbide", "design": {"channel": "4H-SiC", "host": "B", "guest": "Y", "share": 0.4, "nitrogen": 0}, "what": "one periodic stack of amorphous B₀.₆Y₀.₄O₁.₅ and 4H-SiC(0001), with two interfaces", "formula": "Y17B25C120H24O75Si120", "method": "Quenched from the melt with the learned potential PET-MAD, and partly relaxed in r²SCAN with the channel's inner planes held. The barriers use this stack's line-up, HSE06 edges for the channel, and dielectric-dependent PBE0 edges for the vibrating glass. The channel is two mirrored halves, whose backs are capped with hydrogen and face each other across a gap.", "check_against_measurements": {"summary": "Barriers for holes were compared with 18 photoemission values from three groups, mostly of simple oxides on GaN. A change of insulator within one group's values was 0.63 eV off, against 1.03 eV for predicting no change, but among the metal oxides alone it was hardly better than predicting no change. Barriers for electrons failed the same check (1.6 eV off, no better than no change), and oxynitrides, the interface's own dipole and the other properties are unchecked.", "properties": {"barrier for holes": {"bar": "missed, with an error in a change of 0.63 eV, where 0.5 was allowed and predicting no change gives 1.03", "least_change_taken_as_resolved": "0.65 eV"}}, "failed": {"barrier for electrons": "an error in a change of 1.63 eV, against a bar of 0.50 and 1.60 for predicting no change"}}, "known_limit": "Against 12 measured cases on GaN and SiC, ten of this method's conduction edges were within about 0.8 eV, as often high as low. MgO's was about 3 eV too low, and that of an oxide of Al and Ti 1.5 eV too high. So a change in the barrier for electrons between insulators was no better than predicting none.", "caveats": ["By our own rule, a cell is partly crystallised if its cations' strongest Bragg peak is over half a perfect crystal's. Glassy ones have 0.15 to 0.4 of it, and some lie between.", "The hybrid's gaps of these glasses can miss those of real films by about 2 eV either way. Silica's is 9.9 eV against a measured 8.9 (Afanas'ev and Stesmans, 2000), and MgO's barriers on GaN are 2.3 eV for holes and 0.1 for electrons, against a measured 1.2 and 2.8 (Supardan and colleagues, 2019)."], "quench_ps": 13.8, "partly_crystallised": false, "strongest_bragg_peak_of_the_cations": 0.189, "barriers_ev": {"electrons": 2.085, "holes": 2.528}, "r2scan_gap_at_one_k_point_ev": 1.996, "largest_force_left_ev_angstrom": 0.149, "structure_from_learned_potential": {"lattice_angstrom": [[9.228, 5.328, 0.0], [-9.228, 5.328, 0.0], [0.0, 0.0, 44.399]], "sites_fractional": [["Si", 0.9978, 0.5013, 0.6187], ["Si", 0.1683, 0.8372, 0.6203], ["Si", 0.001, 0.004, 0.6195], ["Si", 0.1671, 0.3374, 0.6197], ["Si", 0.3352, 0.6741, 0.6192], ["Si", 0.335, 0.1694, 0.6167], ["Si", 0.5041, 0.5075, 0.6175], ["Si", 0.669, 0.8331, 0.6158], ["Si", 0.5006, 0.0108, 0.6155], ["Si", 0.6638, 0.3359, 0.6176], ["Si", 0.8301, 0.6708, 0.6183], ["Si", 0.8351, 0.172, 0.6153], ["C", 0.1673, 0.67, 0.6048], ["C", 0.3316, 0.002, 0.6025], ["C", 0.1675, 0.1699, 0.6046], ["C", 0.3354, 0.5061, 0.6051], ["C", 0.5027, 0.8404, 0.6043], ["C", 0.4995, 0.3385, 0.6031], ["C", 0.6668, 0.6691, 0.6015], ["C", 0.8343, 0.0016, 0.6032], ["C", 0.6678, 0.1732, 0.6019], ["C", 0.8309, 0.5033, 0.6045], ["C", 0.0003, 0.836, 0.6051], ["C", 0.0028, 0.3377, 0.6027], ["Si", 0.1668, 0.6672, 0.5616], ["Si", 0.3323, 0.9998, 0.5604], ["Si", 0.1664, 0.167, 0.5613], ["Si", 0.3332, 0.501, 0.5615], ["Si", 0.5001, 0.8344, 0.5608], ["Si", 0.5, 0.3345, 0.5606], ["Si", 0.6668, 0.6668, 0.5599], ["Si", 0.834, 0.9999, 0.5606], ["Si", 0.6669, 0.1683, 0.56], ["Si", 0.8327, 0.5004, 0.5613], ["Si", 0.0003, 0.8339, 0.5617], ["Si", 0.001, 0.3345, 0.5607], ["C", 0.1667, 0.5, 0.5465], ["C", 0.3333, 0.8333, 0.5465], ["C", 0.1667, 1.0, 0.5465], ["C", 0.3333, 0.3333, 0.5465], ["C", 0.5, 0.6667, 0.5465], ["C", 0.5, 0.1667, 0.5465], ["C", 0.6667, 0.5, 0.5465], ["C", 0.8333, 0.8333, 0.5465], ["C", 0.6667, 1.0, 0.5465], ["C", 0.8333, 0.3333, 0.5465], ["C", 0.0, 0.6667, 0.5465], ["C", 0.0, 0.1667, 0.5465], ["Si", 0.1667, 0.5, 0.5038], ["Si", 0.3333, 0.8333, 0.5038], ["Si", 0.1667, 1.0, 0.5038], ["Si", 0.3333, 0.3333, 0.5038], ["Si", 0.5, 0.6667, 0.5038], ["Si", 0.5, 0.1667, 0.5038], ["Si", 0.6667, 0.5, 0.5038], ["Si", 0.8333, 0.8333, 0.5038], ["Si", 0.6667, 1.0, 0.5038], ["Si", 0.8333, 0.3333, 0.5038], ["Si", 0.0, 0.6667, 0.5038], ["Si", 0.0, 0.1667, 0.5038], ["C", 0.1667, 0.6667, 0.4896], ["C", 0.3333, 0.0, 0.4896], ["C", 0.1667, 0.1667, 0.4896], ["C", 0.3333, 0.5, 0.4896], ["C", 0.5, 0.8333, 0.4896], ["C", 0.5, 0.3333, 0.4896], ["C", 0.6667, 0.6667, 0.4896], ["C", 0.8333, 0.0, 0.4896], ["C", 0.6667, 0.1667, 0.4896], ["C", 0.8333, 0.5, 0.4896], ["C", 0.0, 0.8333, 0.4896], ["C", 0.0, 0.3333, 0.4896], ["Si", 0.1667, 0.6667, 0.4471], ["Si", 0.3333, 0.0, 0.4471], ["Si", 0.1667, 0.1667, 0.4471], ["Si", 0.3333, 0.5, 0.4471], ["Si", 0.5, 0.8333, 0.4471], ["Si", 0.5, 0.3333, 0.4471], ["Si", 0.6667, 0.6667, 0.4471], ["Si", 0.8333, 0.0, 0.4471], ["Si", 0.6667, 0.1667, 0.4471], ["Si", 0.8333, 0.5, 0.4471], ["Si", 0.0, 0.8333, 0.4471], ["Si", 0.0, 0.3333, 0.4471], ["C", 1.0, 0.5, 0.433], ["C", 0.1667, 0.8333, 0.433], ["C", 0.0, 0.0, 0.433], ["C", 0.1667, 0.3333, 0.433], ["C", 0.3333, 0.6667, 0.433], ["C", 0.3333, 0.1667, 0.433], ["C", 0.5, 0.5, 0.433], ["C", 0.6667, 0.8333, 0.433], ["C", 0.5, 1.0, 0.433], ["C", 0.6667, 0.3333, 0.433], ["C", 0.8333, 0.6667, 0.433], ["C", 0.8333, 0.1667, 0.433], ["Si", 1.0, 0.5, 0.3904], ["Si", 0.1667, 0.8333, 0.3904], ["Si", 0.0, 0.0, 0.3904], ["Si", 0.1667, 0.3333, 0.3904], ["Si", 0.3333, 0.6667, 0.3904], ["Si", 0.3333, 0.1667, 0.3904], ["Si", 0.5, 0.5, 0.3904], ["Si", 0.6667, 0.8333, 0.3904], ["Si", 0.5, 1.0, 0.3904], ["Si", 0.6667, 0.3333, 0.3904], ["Si", 0.8333, 0.6667, 0.3904], ["Si", 0.8333, 0.1667, 0.3904], ["C", 0.1667, 0.6667, 0.3762], ["C", 0.3333, 0.0, 0.3762], ["C", 0.1667, 0.1667, 0.3762], ["C", 0.3333, 0.5, 0.3762], ["C", 0.5, 0.8333, 0.3762], ["C", 0.5, 0.3333, 0.3762], ["C", 0.6667, 0.6667, 0.3762], ["C", 0.8333, 0.0, 0.3762], ["C", 0.6667, 0.1667, 0.3762], ["C", 0.8333, 0.5, 0.3762], ["C", 0.0, 0.8333, 0.3762], ["C", 0.0, 0.3333, 0.3762], ["H", 0.1667, 0.6667, 0.3521], ["H", 0.3333, 0.0, 0.3521], ["H", 0.1667, 0.1667, 0.3521], ["H", 0.3333, 0.5, 0.3521], ["H", 0.5, 0.8333, 0.3521], ["H", 0.5, 0.3333, 0.3521], ["H", 0.6667, 0.6667, 0.3521], ["H", 0.8333, 0.0, 0.3521], ["H", 0.6667, 0.1667, 0.3521], ["H", 0.8333, 0.5, 0.3521], ["H", 0.0, 0.8333, 0.3521], ["H", 0.0, 0.3333, 0.3521], ["Si", 0.0043, 0.4964, 0.0013], ["Si", 0.1678, 0.8354, 0.9982], ["Si", 0.9946, 0.0002, 0.0012], ["Si", 0.1631, 0.3316, 0.0018], ["Si", 0.3335, 0.6669, 0.0028], ["Si", 0.3313, 0.167, 0.9973], ["Si", 0.4974, 0.5098, 0.998], ["Si", 0.6727, 0.8371, 0.0027], ["Si", 0.506, 0.0039, 0.001], ["Si", 0.6698, 0.3363, 0.9977], ["Si", 0.8368, 0.6668, 0.9992], ["Si", 0.8283, 0.1661, 0.0035], ["C", 0.1669, 0.6687, 0.0141], ["C", 0.3357, 0.0015, 0.0127], ["C", 0.1648, 0.1652, 0.0137], ["C", 0.331, 0.499, 0.0151], ["C", 0.5027, 0.8343, 0.0146], ["C", 0.5001, 0.3388, 0.0106], ["C", 0.6692, 0.6669, 0.0136], ["C", 0.8339, 0.0027, 0.0166], ["C", 0.6652, 0.1709, 0.0157], ["C", 0.8373, 0.5011, 0.0131], ["C", 0.001, 0.8353, 0.0134], ["C", 0.9977, 0.3303, 0.0159], ["Si", 0.1664, 0.6674, 0.0568], ["Si", 0.3337, 0.0005, 0.056], ["Si", 0.1665, 0.1662, 0.0566], ["Si", 0.3333, 0.4994, 0.0572], ["Si", 0.5005, 0.8338, 0.0572], ["Si", 0.5, 0.3344, 0.0551], ["Si", 0.667, 0.6659, 0.0566], ["Si", 0.8337, 0.0005, 0.0581], ["Si", 0.666, 0.1679, 0.0574], ["Si", 0.8338, 0.5001, 0.0563], ["Si", 0.0003, 0.8335, 0.0564], ["Si", 0.9995, 0.3329, 0.0578], ["C", 0.1667, 0.5, 0.0708], ["C", 0.3333, 0.8333, 0.0708], ["C", 0.1667, 1.0, 0.0708], ["C", 0.3333, 0.3333, 0.0708], ["C", 0.5, 0.6667, 0.0708], ["C", 0.5, 0.1667, 0.0708], ["C", 0.6667, 0.5, 0.0708], ["C", 0.8333, 0.8333, 0.0708], ["C", 0.6667, 1.0, 0.0708], ["C", 0.8333, 0.3333, 0.0708], ["C", 0.0, 0.6667, 0.0708], ["C", 0.0, 0.1667, 0.0708], ["Si", 0.1667, 0.5, 0.1134], ["Si", 0.3333, 0.8333, 0.1134], ["Si", 0.1667, 1.0, 0.1134], ["Si", 0.3333, 0.3333, 0.1134], ["Si", 0.5, 0.6667, 0.1134], ["Si", 0.5, 0.1667, 0.1134], ["Si", 0.6667, 0.5, 0.1134], ["Si", 0.8333, 0.8333, 0.1134], ["Si", 0.6667, 1.0, 0.1134], ["Si", 0.8333, 0.3333, 0.1134], ["Si", 0.0, 0.6667, 0.1134], ["Si", 0.0, 0.1667, 0.1134], ["C", 0.1667, 0.6667, 0.1276], ["C", 0.3333, 0.0, 0.1276], ["C", 0.1667, 0.1667, 0.1276], ["C", 0.3333, 0.5, 0.1276], ["C", 0.5, 0.8333, 0.1276], ["C", 0.5, 0.3333, 0.1276], ["C", 0.6667, 0.6667, 0.1276], ["C", 0.8333, 0.0, 0.1276], ["C", 0.6667, 0.1667, 0.1276], ["C", 0.8333, 0.5, 0.1276], ["C", 0.0, 0.8333, 0.1276], ["C", 0.0, 0.3333, 0.1276], ["Si", 0.1667, 0.6667, 0.1701], ["Si", 0.3333, 0.0, 0.1701], ["Si", 0.1667, 0.1667, 0.1701], ["Si", 0.3333, 0.5, 0.1701], ["Si", 0.5, 0.8333, 0.1701], ["Si", 0.5, 0.3333, 0.1701], ["Si", 0.6667, 0.6667, 0.1701], ["Si", 0.8333, 0.0, 0.1701], ["Si", 0.6667, 0.1667, 0.1701], ["Si", 0.8333, 0.5, 0.1701], ["Si", 0.0, 0.8333, 0.1701], ["Si", 0.0, 0.3333, 0.1701], ["C", 1.0, 0.5, 0.1842], ["C", 0.1667, 0.8333, 0.1842], ["C", 0.0, 0.0, 0.1842], ["C", 0.1667, 0.3333, 0.1842], ["C", 0.3333, 0.6667, 0.1842], ["C", 0.3333, 0.1667, 0.1842], ["C", 0.5, 0.5, 0.1842], ["C", 0.6667, 0.8333, 0.1842], ["C", 0.5, 1.0, 0.1842], ["C", 0.6667, 0.3333, 0.1842], ["C", 0.8333, 0.6667, 0.1842], ["C", 0.8333, 0.1667, 0.1842], ["Si", 1.0, 0.5, 0.2268], ["Si", 0.1667, 0.8333, 0.2268], ["Si", 0.0, 0.0, 0.2268], ["Si", 0.1667, 0.3333, 0.2268], ["Si", 0.3333, 0.6667, 0.2268], ["Si", 0.3333, 0.1667, 0.2268], ["Si", 0.5, 0.5, 0.2268], ["Si", 0.6667, 0.8333, 0.2268], ["Si", 0.5, 1.0, 0.2268], ["Si", 0.6667, 0.3333, 0.2268], ["Si", 0.8333, 0.6667, 0.2268], ["Si", 0.8333, 0.1667, 0.2268], ["C", 0.1667, 0.6667, 0.241], ["C", 0.3333, 0.0, 0.241], ["C", 0.1667, 0.1667, 0.241], ["C", 0.3333, 0.5, 0.241], ["C", 0.5, 0.8333, 0.241], ["C", 0.5, 0.3333, 0.241], ["C", 0.6667, 0.6667, 0.241], ["C", 0.8333, 0.0, 0.241], ["C", 0.6667, 0.1667, 0.241], ["C", 0.8333, 0.5, 0.241], ["C", 0.0, 0.8333, 0.241], ["C", 0.0, 0.3333, 0.241], ["H", 0.1667, 0.6667, 0.2651], ["H", 0.3333, 0.0, 0.2651], ["H", 0.1667, 0.1667, 0.2651], ["H", 0.3333, 0.5, 0.2651], ["H", 0.5, 0.8333, 0.2651], ["H", 0.5, 0.3333, 0.2651], ["H", 0.6667, 0.6667, 0.2651], ["H", 0.8333, 0.0, 0.2651], ["H", 0.6667, 0.1667, 0.2651], ["H", 0.8333, 0.5, 0.2651], ["H", 0.0, 0.8333, 0.2651], ["H", 0.0, 0.3333, 0.2651], ["O", 0.6681, 0.8093, 0.6537], ["Y", 0.4678, 0.8904, 0.7504], ["O", 0.7275, 0.7359, 0.8825], ["O", 0.9831, 0.4892, 0.6545], ["O", 0.0295, 0.4783, 0.9648], ["O", 0.4081, 0.7338, 0.8258], ["O", 0.6605, 0.6651, 0.6982], ["B", 0.824, 0.9273, 0.9498], ["O", 0.878, 0.0381, 0.7983], ["B", 0.6712, 0.6777, 0.6648], ["O", 0.984, 0.4929, 0.7224], ["O", 0.841, 0.6695, 0.9622], ["B", 0.9098, 0.6863, 0.9348], ["O", 0.1977, 0.6181, 0.6972], ["O", 0.1625, 0.8312, 0.9616], ["O", 0.0186, 0.5199, 0.7746], ["O", 0.9948, 0.3066, 0.7502], ["B", 0.4353, 0.6345, 0.9476], ["O", 0.1274, 0.1354, 0.8018], ["Y", 0.8429, 0.7294, 0.8358], ["Y", 0.5145, 0.7519, 0.8703], ["O", 0.3691, 0.1949, 0.8065], ["O", 0.1636, 0.3371, 0.6559], ["B", 0.1029, 0.4167, 0.9496], ["O", 0.0034, 0.9245, 0.8599], ["B", 0.7315, 0.9141, 0.8027], ["Y", 0.7938, 0.3662, 0.9177], ["O", 0.6575, 0.8718, 0.7208], ["Y", 0.2153, 0.7037, 0.9251], ["O", 0.1016, 0.1375, 0.8922], ["O", 0.4714, 0.9853, 0.8101], ["B", 0.9977, 0.4339, 0.7504], ["O", 0.0717, 0.4545, 0.8354], ["O", 0.3375, 0.6619, 0.9657], ["O", 0.3866, 0.5065, 0.8704], ["O", 0.9997, 0.007, 0.6561], ["O", 0.3095, 0.3805, 0.7882], ["O", 0.2551, 0.9162, 0.9034], ["O", 0.9124, 0.0807, 0.6985], ["O", 0.3056, 0.1539, 0.9617], ["Y", 0.1586, 0.0198, 0.9275], ["Y", 0.9039, 0.6567, 0.7596], ["B", 0.3218, 0.7281, 0.6835], ["O", 0.8074, 0.1507, 0.9665], ["O", 0.8292, 0.1682, 0.6515], ["O", 0.9626, 0.9894, 0.9634], ["Y", 0.6657, 0.9972, 0.6796], ["O", 0.8652, 0.4968, 0.8382], ["B", 0.0973, 0.6318, 0.7141], ["O", 0.2929, 0.7782, 0.7865], ["O", 0.5585, 0.9832, 0.8768], ["O", 0.9962, 0.7991, 0.797], ["O", 0.6286, 0.311, 0.6549], ["O", 0.4898, 0.5548, 0.9621], ["B", 0.0012, 0.1032, 0.8155], ["B", 0.3786, 0.4508, 0.7603], ["O", 0.1284, 0.4494, 0.9204], ["O", 0.6486, 0.9061, 0.7794], ["Y", 0.1383, 0.3591, 0.8739], ["B", 0.4008, 0.8384, 0.8099], ["O", 0.1821, 0.8483, 0.6564], ["B", 0.0349, 0.0581, 0.8666], ["O", 0.2782, 0.9448, 0.8497], ["Y", 0.5508, 0.4071, 0.6969], ["O", 0.5191, 0.3821, 0.8556], ["O", 0.6895, 0.3364, 0.9618], ["O", 0.5085, 0.0444, 0.6527], ["O", 0.7701, 0.211, 0.7057], ["B", 0.7083, 0.7732, 0.7209], ["O", 0.5362, 0.5366, 0.6549], ["Y", 0.5206, 0.2423, 0.7681], ["O", 0.6921, 0.3663, 0.7317], ["Y", 0.8415, 0.0713, 0.7469], ["O", 0.5956, 0.2141, 0.8918], ["O", 0.9186, 0.3693, 0.8766], ["O", 0.0999, 0.7506, 0.7245], ["Y", 0.2534, 0.97, 0.6985], ["O", 0.648, 0.1357, 0.7504], ["O", 0.6989, 0.8565, 0.9661], ["B", 0.7587, 0.437, 0.8146], ["O", 0.9314, 0.8029, 0.9169], ["O", 0.4468, 0.6887, 0.9203], ["O", 0.3492, 0.0216, 0.7534], ["O", 0.3584, 0.7001, 0.6561], ["O", 0.3671, 0.5704, 0.7559], ["B", 0.6069, 0.0926, 0.8958], ["O", 0.2775, 0.3126, 0.8389], ["B", 0.8171, 0.8184, 0.9039], ["Y", 0.2252, 0.9518, 0.7975], ["O", 0.807, 0.927, 0.9193], ["O", 0.4832, 0.1689, 0.6962], ["O", 0.9513, 0.5976, 0.923], ["O", 0.4478, 0.3938, 0.7435], ["O", 0.3633, 0.169, 0.6535], ["B", 0.2765, 0.2577, 0.8087], ["O", 0.5409, 0.0135, 0.9642], ["O", 0.6963, 0.1106, 0.9212], ["O", 0.744, 0.5371, 0.7982], ["O", 0.1124, 0.0507, 0.7049], ["O", 0.4067, 0.8509, 0.7002], ["B", 0.2684, 0.8668, 0.8747], ["O", 0.9948, 0.1358, 0.8457], ["O", 0.8011, 0.781, 0.7423], ["O", 0.674, 0.2927, 0.811], ["O", 0.2708, 0.738, 0.8772], ["O", 0.1502, 0.3363, 0.9649], ["B", 0.4975, 0.1715, 0.6642], ["Y", 0.226, 0.547, 0.7963], ["B", 0.9498, 0.4376, 0.8494], ["O", 0.7081, 0.8273, 0.8266], ["B", 0.012, 0.0475, 0.6863], ["O", 0.7976, 0.6733, 0.6547], ["Y", 0.5007, 0.1618, 0.8452], ["B", 0.6753, 0.0885, 0.9514], ["Y", 0.9956, 0.3381, 0.6834], ["B", 0.7018, 0.2416, 0.7273], ["B", 0.4093, 0.4067, 0.8548]]}, "structure_after_r2scan": {"lattice_angstrom": [[9.228, 5.328, 0.0], [-9.228, 5.328, 0.0], [0.0, 0.0, 44.399]], "sites_fractional": [["Si", 0.9969, 0.4978, 0.6184], ["Si", 0.1679, 0.834, 0.6197], ["Si", 0.0008, 0.001, 0.6189], ["Si", 0.1665, 0.334, 0.619], ["Si", 0.3342, 0.6704, 0.6186], ["Si", 0.3346, 0.1663, 0.6165], ["Si", 0.5032, 0.5038, 0.6169], ["Si", 0.6682, 0.8292, 0.6155], ["Si", 0.4999, 0.0071, 0.615], ["Si", 0.6633, 0.3329, 0.6172], ["Si", 0.8301, 0.6679, 0.6177], ["Si", 0.8339, 0.1681, 0.6149], ["C", 0.1664, 0.6667, 0.6045], ["C", 0.3312, 0.9993, 0.6022], ["C", 0.1674, 0.1671, 0.6043], ["C", 0.3348, 0.5031, 0.6048], ["C", 0.5021, 0.8372, 0.6042], ["C", 0.499, 0.3355, 0.6028], ["C", 0.6663, 0.6661, 0.6012], ["C", 0.8339, 0.9985, 0.603], ["C", 0.6674, 0.1704, 0.6017], ["C", 0.8308, 0.5007, 0.6043], ["C", 0.0001, 0.8336, 0.6048], ["C", 0.0016, 0.3345, 0.6025], ["Si", 0.1665, 0.6665, 0.5615], ["Si", 0.3322, 0.9993, 0.5603], ["Si", 0.1665, 0.1664, 0.5612], ["Si", 0.3331, 0.5004, 0.5613], ["Si", 0.5003, 0.8341, 0.5607], ["Si", 0.4998, 0.334, 0.5605], ["Si", 0.6667, 0.6664, 0.5598], ["Si", 0.8338, 0.9993, 0.5605], ["Si", 0.6669, 0.1679, 0.5599], ["Si", 0.8326, 0.4999, 0.5612], ["Si", 0.0002, 0.8333, 0.5615], ["Si", 0.0008, 0.3339, 0.5606], ["C", 0.1667, 0.5, 0.5465], ["C", 0.3333, 0.8333, 0.5465], ["C", 0.1667, 1.0, 0.5465], ["C", 0.3333, 0.3333, 0.5465], ["C", 0.5, 0.6667, 0.5465], ["C", 0.5, 0.1667, 0.5465], ["C", 0.6667, 0.5, 0.5465], ["C", 0.8333, 0.8333, 0.5465], ["C", 0.6667, 1.0, 0.5465], ["C", 0.8333, 0.3333, 0.5465], ["C", 0.0, 0.6667, 0.5465], ["C", 0.0, 0.1667, 0.5465], ["Si", 0.1667, 0.5, 0.5038], ["Si", 0.3333, 0.8333, 0.5038], ["Si", 0.1667, 1.0, 0.5038], ["Si", 0.3333, 0.3333, 0.5038], ["Si", 0.5, 0.6667, 0.5038], ["Si", 0.5, 0.1667, 0.5038], ["Si", 0.6667, 0.5, 0.5038], ["Si", 0.8333, 0.8333, 0.5038], ["Si", 0.6667, 1.0, 0.5038], ["Si", 0.8333, 0.3333, 0.5038], ["Si", 0.0, 0.6667, 0.5038], ["Si", 0.0, 0.1667, 0.5038], ["C", 0.1667, 0.6667, 0.4896], ["C", 0.3333, 0.0, 0.4896], ["C", 0.1667, 0.1667, 0.4896], ["C", 0.3333, 0.5, 0.4896], ["C", 0.5, 0.8333, 0.4896], ["C", 0.5, 0.3333, 0.4896], ["C", 0.6667, 0.6667, 0.4896], ["C", 0.8333, 0.0, 0.4896], ["C", 0.6667, 0.1667, 0.4896], ["C", 0.8333, 0.5, 0.4896], ["C", 0.0, 0.8333, 0.4896], ["C", 0.0, 0.3333, 0.4896], ["Si", 0.1667, 0.6667, 0.4471], ["Si", 0.3333, 0.0, 0.4471], ["Si", 0.1667, 0.1667, 0.4471], ["Si", 0.3333, 0.5, 0.4471], ["Si", 0.5, 0.8333, 0.4471], ["Si", 0.5, 0.3333, 0.4471], ["Si", 0.6667, 0.6667, 0.4471], ["Si", 0.8333, 0.0, 0.4471], ["Si", 0.6667, 0.1667, 0.4471], ["Si", 0.8333, 0.5, 0.4471], ["Si", 0.0, 0.8333, 0.4471], ["Si", 0.0, 0.3333, 0.4471], ["C", 1.0, 0.5, 0.433], ["C", 0.1667, 0.8333, 0.433], ["C", 0.0, 0.0, 0.433], ["C", 0.1667, 0.3333, 0.433], ["C", 0.3333, 0.6667, 0.433], ["C", 0.3333, 0.1667, 0.433], ["C", 0.5, 0.5, 0.433], ["C", 0.6667, 0.8333, 0.433], ["C", 0.5, 1.0, 0.433], ["C", 0.6667, 0.3333, 0.433], ["C", 0.8333, 0.6667, 0.433], ["C", 0.8333, 0.1667, 0.433], ["Si", 1.0, 0.5, 0.3904], ["Si", 0.1667, 0.8333, 0.3904], ["Si", 0.0, 0.0, 0.3904], ["Si", 0.1667, 0.3333, 0.3904], ["Si", 0.3333, 0.6667, 0.3904], ["Si", 0.3333, 0.1667, 0.3904], ["Si", 0.5, 0.5, 0.3904], ["Si", 0.6667, 0.8333, 0.3904], ["Si", 0.5, 1.0, 0.3904], ["Si", 0.6667, 0.3333, 0.3904], ["Si", 0.8333, 0.6667, 0.3904], ["Si", 0.8333, 0.1667, 0.3904], ["C", 0.1667, 0.6667, 0.3762], ["C", 0.3333, 0.0, 0.3762], ["C", 0.1667, 0.1667, 0.3762], ["C", 0.3333, 0.5, 0.3762], ["C", 0.5, 0.8333, 0.3762], ["C", 0.5, 0.3333, 0.3762], ["C", 0.6667, 0.6667, 0.3762], ["C", 0.8333, 0.0, 0.3762], ["C", 0.6667, 0.1667, 0.3762], ["C", 0.8333, 0.5, 0.3762], ["C", 0.0, 0.8333, 0.3762], ["C", 0.0, 0.3333, 0.3762], ["H", 0.1667, 0.6667, 0.3521], ["H", 0.3333, 0.0, 0.3521], ["H", 0.1667, 0.1667, 0.3521], ["H", 0.3333, 0.5, 0.3521], ["H", 0.5, 0.8333, 0.3521], ["H", 0.5, 0.3333, 0.3521], ["H", 0.6667, 0.6667, 0.3521], ["H", 0.8333, 0.0, 0.3521], ["H", 0.6667, 0.1667, 0.3521], ["H", 0.8333, 0.5, 0.3521], ["H", 0.0, 0.8333, 0.3521], ["H", 0.0, 0.3333, 0.3521], ["Si", 0.0032, 0.4942, 0.0011], ["Si", 0.1661, 0.8322, 0.9979], ["Si", 0.9939, 0.9979, 0.0009], ["Si", 0.1627, 0.3295, 0.0017], ["Si", 0.3328, 0.6646, 0.0023], ["Si", 0.3303, 0.1643, 0.997], ["Si", 0.4965, 0.5066, 0.9978], ["Si", 0.6716, 0.8346, 0.0021], ["Si", 0.5044, 0.001, 0.0008], ["Si", 0.6688, 0.3331, 0.997], ["Si", 0.8351, 0.6637, 0.9988], ["Si", 0.8276, 0.1638, 0.003], ["C", 0.1664, 0.6664, 0.0139], ["C", 0.3342, 0.9989, 0.0124], ["C", 0.1643, 0.1634, 0.0134], ["C", 0.3304, 0.4971, 0.0149], ["C", 0.5016, 0.8319, 0.0143], ["C", 0.4994, 0.3361, 0.0102], ["C", 0.6682, 0.6648, 0.0134], ["C", 0.8331, 0.0008, 0.0162], ["C", 0.6644, 0.1684, 0.0154], ["C", 0.836, 0.4987, 0.0128], ["C", 0.9996, 0.8327, 0.0131], ["C", 0.9968, 0.3281, 0.0157], ["Si", 0.1664, 0.667, 0.0567], ["Si", 0.3335, 0.9999, 0.0558], ["Si", 0.1662, 0.1658, 0.0564], ["Si", 0.333, 0.499, 0.0571], ["Si", 0.5004, 0.8332, 0.057], ["Si", 0.4999, 0.334, 0.055], ["Si", 0.6669, 0.6656, 0.0564], ["Si", 0.8336, 0.0002, 0.0578], ["Si", 0.6659, 0.1676, 0.0572], ["Si", 0.8336, 0.4995, 0.0561], ["Si", 0.0001, 0.8331, 0.0562], ["Si", 0.9991, 0.3322, 0.0576], ["C", 0.1667, 0.5, 0.0708], ["C", 0.3333, 0.8333, 0.0708], ["C", 0.1667, 1.0, 0.0708], ["C", 0.3333, 0.3333, 0.0708], ["C", 0.5, 0.6667, 0.0708], ["C", 0.5, 0.1667, 0.0708], ["C", 0.6667, 0.5, 0.0708], ["C", 0.8333, 0.8333, 0.0708], ["C", 0.6667, 1.0, 0.0708], ["C", 0.8333, 0.3333, 0.0708], ["C", 0.0, 0.6667, 0.0708], ["C", 0.0, 0.1667, 0.0708], ["Si", 0.1667, 0.5, 0.1134], ["Si", 0.3333, 0.8333, 0.1134], ["Si", 0.1667, 1.0, 0.1134], ["Si", 0.3333, 0.3333, 0.1134], ["Si", 0.5, 0.6667, 0.1134], ["Si", 0.5, 0.1667, 0.1134], ["Si", 0.6667, 0.5, 0.1134], ["Si", 0.8333, 0.8333, 0.1134], ["Si", 0.6667, 1.0, 0.1134], ["Si", 0.8333, 0.3333, 0.1134], ["Si", 0.0, 0.6667, 0.1134], ["Si", 0.0, 0.1667, 0.1134], ["C", 0.1667, 0.6667, 0.1276], ["C", 0.3333, 0.0, 0.1276], ["C", 0.1667, 0.1667, 0.1276], ["C", 0.3333, 0.5, 0.1276], ["C", 0.5, 0.8333, 0.1276], ["C", 0.5, 0.3333, 0.1276], ["C", 0.6667, 0.6667, 0.1276], ["C", 0.8333, 0.0, 0.1276], ["C", 0.6667, 0.1667, 0.1276], ["C", 0.8333, 0.5, 0.1276], ["C", 0.0, 0.8333, 0.1276], ["C", 0.0, 0.3333, 0.1276], ["Si", 0.1667, 0.6667, 0.1701], ["Si", 0.3333, 0.0, 0.1701], ["Si", 0.1667, 0.1667, 0.1701], ["Si", 0.3333, 0.5, 0.1701], ["Si", 0.5, 0.8333, 0.1701], ["Si", 0.5, 0.3333, 0.1701], ["Si", 0.6667, 0.6667, 0.1701], ["Si", 0.8333, 0.0, 0.1701], ["Si", 0.6667, 0.1667, 0.1701], ["Si", 0.8333, 0.5, 0.1701], ["Si", 0.0, 0.8333, 0.1701], ["Si", 0.0, 0.3333, 0.1701], ["C", 1.0, 0.5, 0.1842], ["C", 0.1667, 0.8333, 0.1842], ["C", 0.0, 0.0, 0.1842], ["C", 0.1667, 0.3333, 0.1842], ["C", 0.3333, 0.6667, 0.1842], ["C", 0.3333, 0.1667, 0.1842], ["C", 0.5, 0.5, 0.1842], ["C", 0.6667, 0.8333, 0.1842], ["C", 0.5, 1.0, 0.1842], ["C", 0.6667, 0.3333, 0.1842], ["C", 0.8333, 0.6667, 0.1842], ["C", 0.8333, 0.1667, 0.1842], ["Si", 1.0, 0.5, 0.2268], ["Si", 0.1667, 0.8333, 0.2268], ["Si", 0.0, 0.0, 0.2268], ["Si", 0.1667, 0.3333, 0.2268], ["Si", 0.3333, 0.6667, 0.2268], ["Si", 0.3333, 0.1667, 0.2268], ["Si", 0.5, 0.5, 0.2268], ["Si", 0.6667, 0.8333, 0.2268], ["Si", 0.5, 1.0, 0.2268], ["Si", 0.6667, 0.3333, 0.2268], ["Si", 0.8333, 0.6667, 0.2268], ["Si", 0.8333, 0.1667, 0.2268], ["C", 0.1667, 0.6667, 0.241], ["C", 0.3333, 0.0, 0.241], ["C", 0.1667, 0.1667, 0.241], ["C", 0.3333, 0.5, 0.241], ["C", 0.5, 0.8333, 0.241], ["C", 0.5, 0.3333, 0.241], ["C", 0.6667, 0.6667, 0.241], ["C", 0.8333, 0.0, 0.241], ["C", 0.6667, 0.1667, 0.241], ["C", 0.8333, 0.5, 0.241], ["C", 0.0, 0.8333, 0.241], ["C", 0.0, 0.3333, 0.241], ["H", 0.1667, 0.6667, 0.2651], ["H", 0.3333, 0.0, 0.2651], ["H", 0.1667, 0.1667, 0.2651], ["H", 0.3333, 0.5, 0.2651], ["H", 0.5, 0.8333, 0.2651], ["H", 0.5, 0.3333, 0.2651], ["H", 0.6667, 0.6667, 0.2651], ["H", 0.8333, 0.0, 0.2651], ["H", 0.6667, 0.1667, 0.2651], ["H", 0.8333, 0.5, 0.2651], ["H", 0.0, 0.8333, 0.2651], ["H", 0.0, 0.3333, 0.2651], ["O", 0.6666, 0.8031, 0.6535], ["Y", 0.466, 0.8824, 0.7504], ["O", 0.726, 0.7281, 0.8823], ["O", 0.9814, 0.4825, 0.6542], ["O", 0.0282, 0.4746, 0.9645], ["O", 0.4039, 0.7165, 0.8255], ["O", 0.66, 0.6559, 0.6978], ["B", 0.824, 0.924, 0.9493], ["O", 0.8758, 0.0144, 0.7976], ["B", 0.6705, 0.671, 0.6644], ["O", 0.9878, 0.4771, 0.7227], ["O", 0.837, 0.6625, 0.9618], ["B", 0.9056, 0.6775, 0.9346], ["O", 0.1978, 0.6071, 0.6965], ["O", 0.1582, 0.8245, 0.9612], ["O", 0.0165, 0.5101, 0.7747], ["O", 0.99, 0.2912, 0.7525], ["B", 0.4313, 0.6259, 0.9473], ["O", 0.1252, 0.1205, 0.8009], ["Y", 0.8397, 0.7105, 0.8349], ["Y", 0.5098, 0.7353, 0.87], ["O", 0.3669, 0.178, 0.806], ["O", 0.162, 0.3318, 0.6551], ["B", 0.0977, 0.4083, 0.9496], ["O", 0.0015, 0.9079, 0.8579], ["B", 0.7274, 0.8935, 0.8017], ["Y", 0.8022, 0.3538, 0.9187], ["O", 0.6557, 0.8611, 0.7201], ["Y", 0.2081, 0.6935, 0.9251], ["O", 0.1019, 0.1201, 0.8909], ["O", 0.4685, 0.9685, 0.8094], ["B", 0.9956, 0.4195, 0.7513], ["O", 0.067, 0.4314, 0.8344], ["O", 0.3357, 0.6576, 0.965], ["O", 0.3816, 0.4896, 0.8695], ["O", 0.0002, 0.0017, 0.6555], ["O", 0.3098, 0.3649, 0.7885], ["O", 0.2541, 0.9071, 0.9032], ["O", 0.9097, 0.0692, 0.6981], ["O", 0.3052, 0.149, 0.9612], ["Y", 0.1587, 0.0101, 0.9282], ["Y", 0.8994, 0.6417, 0.7586], ["B", 0.3214, 0.7187, 0.6831], ["O", 0.806, 0.1485, 0.9658], ["O", 0.8268, 0.1612, 0.651], ["O", 0.9623, 0.9865, 0.9628], ["Y", 0.6646, 0.9907, 0.6793], ["O", 0.8652, 0.4798, 0.8367], ["B", 0.0984, 0.6176, 0.7144], ["O", 0.2903, 0.7621, 0.786], ["O", 0.5584, 0.9715, 0.8759], ["O", 0.9919, 0.7834, 0.7961], ["O", 0.6274, 0.3059, 0.6545], ["O", 0.4873, 0.5484, 0.9617], ["B", 0.9984, 0.0844, 0.8148], ["B", 0.3729, 0.4315, 0.76], ["O", 0.1132, 0.4329, 0.9199], ["O", 0.6459, 0.8921, 0.7787], ["Y", 0.1334, 0.3409, 0.8737], ["B", 0.3969, 0.8215, 0.8097], ["O", 0.1817, 0.842, 0.6558], ["B", 0.0333, 0.0409, 0.8654], ["O", 0.2782, 0.9337, 0.8494], ["Y", 0.5487, 0.3977, 0.696], ["O", 0.5188, 0.3693, 0.8542], ["O", 0.6886, 0.3302, 0.9611], ["O", 0.5075, 0.0385, 0.6523], ["O", 0.7703, 0.2034, 0.7052], ["B", 0.7067, 0.7633, 0.7205], ["O", 0.5358, 0.53, 0.6544], ["Y", 0.5181, 0.2308, 0.7673], ["O", 0.6923, 0.358, 0.7311], ["Y", 0.8415, 0.0562, 0.7467], ["O", 0.6072, 0.2074, 0.8903], ["O", 0.9143, 0.3517, 0.8757], ["O", 0.0973, 0.7355, 0.7242], ["Y", 0.2524, 0.9591, 0.698], ["O", 0.6435, 0.1242, 0.7492], ["O", 0.6983, 0.854, 0.9654], ["B", 0.7573, 0.4197, 0.8135], ["O", 0.929, 0.7944, 0.9166], ["O", 0.4399, 0.6729, 0.9194], ["O", 0.3455, 0.0085, 0.753], ["O", 0.3578, 0.6938, 0.6554], ["O", 0.3545, 0.5462, 0.7546], ["B", 0.6095, 0.0815, 0.895], ["O", 0.2736, 0.292, 0.8391], ["B", 0.8148, 0.8101, 0.9038], ["Y", 0.2216, 0.936, 0.7971], ["O", 0.8081, 0.9215, 0.9187], ["O", 0.4828, 0.161, 0.6959], ["O", 0.9468, 0.5889, 0.9223], ["O", 0.443, 0.3771, 0.7427], ["O", 0.3633, 0.1645, 0.6533], ["B", 0.2746, 0.241, 0.8086], ["O", 0.5376, 0.0082, 0.9641], ["O", 0.692, 0.0943, 0.921], ["O", 0.7411, 0.5186, 0.7969], ["O", 0.1105, 0.0393, 0.7044], ["O", 0.4049, 0.8413, 0.7], ["B", 0.2661, 0.856, 0.8746], ["O", 0.9911, 0.1182, 0.8449], ["O", 0.8023, 0.7731, 0.7414], ["O", 0.6725, 0.2753, 0.8098], ["O", 0.2637, 0.7247, 0.8771], ["O", 0.1489, 0.3316, 0.9646], ["B", 0.4967, 0.1653, 0.6638], ["Y", 0.222, 0.5298, 0.7957], ["B", 0.9467, 0.4185, 0.8485], ["O", 0.7014, 0.8023, 0.8249], ["B", 0.0099, 0.0369, 0.6859], ["O", 0.7971, 0.6684, 0.6541], ["Y", 0.5017, 0.1476, 0.8445], ["B", 0.6717, 0.0803, 0.9513], ["Y", 0.9941, 0.3299, 0.6822], ["B", 0.7013, 0.2325, 0.7268], ["B", 0.4057, 0.3891, 0.8543]]}, "definitions": "The barrier for holes is the channel's valence edge less the insulator's, and that for electrons is the insulator's conduction edge less the channel's. By our own rule, the glass's valence edge passes over one filled level for every 20 anions, which in oxides usually puts it 0.2 to 0.7 eV under the highest, and with nitrogen can put it further. Its conduction edge passes over up to as many empty levels that are spread over fewer than ten atoms.", "run_times": ["r²SCAN and HSE06 on the channel's crystal (8 atoms): 8 s on 16 vCPUs (Intel Xeon).", "melt, quench and vibrations of the glass with PET-MAD, 6 runs (120 atoms): 2,183 to 2,695 s each on 4 vCPUs (AMD EPYC).", "r²SCAN relaxation of the glass in the DFT code, 6 runs (120 atoms): 312 to 987 s each on 16 vCPUs (Intel Xeon).", "levels of the glass in the DFT code, once with HSE06 and twice with dielectric-dependent PBE0, 6 runs (120 atoms): 339 to 738 s each on 16 vCPUs (Intel Xeon).", "melt and quench of the insulator on the channel with PET-MAD, 10 runs (285 atoms): 824 to 1,957 s each on 16 vCPUs (AMD EPYC, Intel Xeon).", "r²SCAN relaxation of the stack in the DFT code, 10 runs (381 atoms): 216 to 492 s each on 16 vCPUs (Intel Xeon)."]}